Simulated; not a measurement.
{"formula": "Tl2CdUBr8", "space_group": "P2/m", "property": "electric field gradients and quadrupole couplings", "method": {"name": "r²SCAN+U (U = 1 eV on uranium)", "program": "dft", "known_error": "In our tests on 74 crystals, none a known magnet or with a U, 83 quadrupole couplings lay typically 10% from the measured ones, but small ones can be far off, and in four salts with nearly degenerate d orbitals Fe's Mössbauer splittings were mostly 1.6 to 3 times too large."}, "notes": ["The gradients are for atoms at rest. Vzz is the tensor's principal value of largest size. A coupling is the size of eQVzz/h, for the isotope's tabulated quadrupole moment Q (Stone, IAEA, INDC(NDS)-0833, 2021). A site's number counts its element's sites in the structure's order.", "Spin–orbit coupling is left out, which can move the gradients at and beside Tl and U. In our tests it moved some heavy elements' by next to nothing, and Bi's in Bi₂Se₃ by over half.", "We haven't compared a gradient at Tl with measurement, so the known error doesn't cover it.", "The gradients are those of the magnetic state, whose order, uneven filling of the orbitals or slight distortion can give a site a gradient or an asymmetry that the structure's symmetry forbids. Where it makes a site's atoms differ, the largest is given. An NQR line leaves out the hyperfine field of that order, which would split it.", "The remaining notes are on the crystal's structure and ground state.", "The ground state's moments on uranium are the spins alone, without the orbital moments that spin–orbit coupling brings. The real moments on uranium, and their order, may be quite different, or they may vanish.", "In our tests on UO₂, CeO₂ and CeF₃, the gap in r²SCAN+U was about 1 to 3 eV too narrow (against the measured gaps in Chen and Kaltsoyannis, J. Phys. Chem. C 126, 11426, 2022; Lukens et al., Chemical Science, 2023; and Itoh et al., Journal of Luminescence, 2009).", "r²SCAN+U can choose the wrong magnetic order, or give one to a crystal that really has none."], "caution": "Some of these results are doubtful; see the notes after them.", "values": {"sites": {"Tl": {"Vzz_1e21_V_per_m2": -7.08, "asymmetry": 0.82}, "Cd": {"Vzz_1e21_V_per_m2": -17.7, "asymmetry": 0.19}, "U": {"Vzz_1e21_V_per_m2": null}, "Br1": {"Vzz_1e21_V_per_m2": 31.8, "asymmetry": 0.12, "Vzz_axis": "towards a neighbouring Cd", "isotope": "79Br", "quadrupole_coupling_size_MHz": 238, "highest_NQR_line_MHz": 119}, "Br2": {"Vzz_1e21_V_per_m2": 11.7, "asymmetry": 0.38, "Vzz_axis": "towards a neighbouring U", "isotope": "79Br", "quadrupole_coupling_size_MHz": 87.3, "highest_NQR_line_MHz": 44.7}, "Br3": {"Vzz_1e21_V_per_m2": -12.9, "asymmetry": 0.34, "Vzz_axis": "at 83° to its shortest bond (to U)", "isotope": "79Br", "quadrupole_coupling_size_MHz": 96.3, "highest_NQR_line_MHz": 49.1}}}, "structure": {"cell": {"a": 7.047, "b": 8.747, "c": 7.299, "beta": 93.06}, "sites": [["Tl", "2i", 0, 0.2352, 0], ["Cd", "1g", 0.5, 0, 0.5], ["U", "1h", 0.5, 0.5, 0.5], ["Br", "2m", 0.3063, 0, 0.1927], ["Br", "2n", 0.2883, 0.5, 0.169], ["Br", "4o", 0.266, 0.2666, 0.6283]], "relaxed_in": "r²SCAN+U (U = 1 eV on uranium)", "starting_structure": "a calculated one from the Alexandria database"}, "ground_state": {"method": "r²SCAN+U", "program": "dft", "energy_above_hull_meV_per_atom": 70, "magnetic_order": "ferromagnetic", "kind_of_order_is_decided_in_this_method": false}, "notes_on_the_results": {"notes": ["In 10²¹ V/m², Vzz comes out as +11.9 (asymmetry 0.42) at U. That isn't given as a value, since the f shell may be partly filled, and this calculation can't be relied on for which of its orbitals are filled.", "By Löwdin's projections, Br1's p orbital along the axis of Vzz holds 1.69 electrons, and the two across it 1.91 each on average; Br2's p orbital along the axis of Vzz holds 1.67 electrons, and the two across it 1.81 each on average; Br3's p orbital along the axis of Vzz holds 1.86 electrons, and the two across it 1.76 each on average. These counts move charge from anions to cations, so they compare only between sites with like neighbours, and to about 0.03 electron. In our tests such counts followed large changes of a gradient, but not always those of about 10%.", "Where the asymmetry is near 1, Vzz's sign and axis say little.", "The remaining notes are on the crystal's structure and ground state.", "The magnetic order is undecided, since the lowest states are too close to rank with confidence. The spins lie 7.0 Å or more apart and hardly couple, so they would be paramagnetic at all but the lowest temperatures.", "The gap depends on the order: in r²SCAN+U and on the same k-points, another state, with opposed spins and no net moment, has a gap that is 0.06 eV wider.", "The electrons with a U may settle in several states, and this is the lowest that a search found in this cell."]}, "run_times": {"this_property": ["r²SCAN+U single point with electric field gradients (12 atoms, 96 k-points, spin-polarised): 76 s on 16 vCPUs (Intel Xeon).", "r²SCAN+U single point (12 atoms, 96 k-points, spin-polarised): 43 s on 16 vCPUs (Intel Xeon).", "Together these used 32 vCPU-minutes."]}}